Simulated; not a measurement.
{"formula": "PtS2", "space_group": "P-3m1", "property": "the gap and the moments in HISS, a hybrid with two range separations", "method": {"name": "a middle-range hybrid, starting from the crystal as relaxed in r²SCAN+rVV10", "program": "dft", "run_in": "HISS", "in_general": "HISS has exact exchange only at middle range (Lucero et al., 2012). Spin–orbit coupling and zero-point motion are left out. Allowing for those, in our tests it usually beat HSE06 in main-group semiconductors above 1.5 eV (tetrahedral ones mostly within 0.3), copper and silver halides, and wide-gap ionic crystals, though there it stays too narrow. Narrower gaps were too wide, and transition-metal oxides' by up to 3 eV. The DFT code gives the levels and the moments, and our own scripts find the band edges among them.", "caveats": ["The authors of HISS fitted its three parameters partly to the band gaps of a small set of solids, and this crystal may have been among them."]}, "notes": ["The DFT code calculated the crystal as relaxed in r²SCAN+rVV10, with no atom moved, in HISS, which has exact exchange only at middle range, on PBE: at most 36%, where two electrons are 0.8 Å apart, and none where they meet or are far apart."], "structure": {"cell": {"a": 3.552, "c": 5.127}, "sites": [["Pt", "1a", 0, 0, 0], ["S", "2d", "1/3", "2/3", 0.2391]], "relaxed_in": "r²SCAN+rVV10", "starting_structure": "a measured one from the Crystallography Open Database"}, "values": {"band_gap_by_HISS_in_eV": 1.55, "excess_of_the_least_direct_gap_over_the_band_gap_by_HISS_in_eV": 0.49}, "notes_on_the_results": {"notes": ["Band gap (HISS): 1.55 eV, indirect, from Γ to a point near k = (0, 0.28, 0.29). The least direct gap is 2.04 eV, at a point near k = (0, 0.26, 0.28). r²SCAN+rVV10's own gap is 0.78 eV, from a point near k = (0, 0.17, 0.17) to a point near k = (0, 0.28, 0.29), and its least direct gap is 1.03 eV. Here k is in the reciprocal axes of the conventional cell."]}, "run_times": {"this_calculation": ["HISS single point with band energies (3 atoms, 288 k-points, bands at 3 k-points): 70 s on 16 vCPUs (Intel Xeon)."]}}